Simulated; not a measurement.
{"formula": "HfO2", "space_group": "Pca2_1", "property": "point defect", "of": {"defect": "Cd on Hf's site"}, "method": {"name": "HSE06 supercell at one k-point, with the atoms relaxed from where r²SCAN left them after a search in PBEsol, and corrected for its size, with r²SCAN's changes of energy in a larger supercell of 192 atoms", "program": "VASP 6.6.1, with our DFT code for the band gap and the permittivities, and pydefect 0.10.1 for the correction", "known_error": "This sort of defect wasn't checked systematically, but donors' levels deeper than 0.1 eV were 0.3 eV from measured ones on average, and anion vacancies' 0.5 eV; it binds localised holes less deeply than our study in r²SCAN, by up to 2 eV in the widest gaps; those tests had no larger supercell and no relaxation in the hybrid. This method failed a later check on impurities of many sorts, though it would have passed without the cases in Ge. It missed 11 of 52 measured levels, and we allowed at most a fifth. With each missed one put at a band edge, it was off by 17% of the gap on average, and a guess of mid-gap by 24%. That leaves out 54 more, which it hadn't settled or hadn't been run for. Of the 33 in hosts other than Ge it missed 2, and was off by 9%, against that guess's 24%."}, "notes": ["Charges from +2 to −2 were calculated, in a supercell of 96 atoms whose images lie 10.5 Å apart. There, at one mean-value k-point, away from Γ, VASP relaxed 52 defect structures with PBEsol, and then, with r²SCAN, the best at each charge that the defect held. A relaxation stops, often at its first step in the second functional, once it is predicted to gain under 4 meV more in the first or 8 meV in the second, and that gain is counted. One that runs out of steps may have up to 50 meV left. The size correction (after Kumagai and Oba) uses a static permittivity of 19 to 24 by axis.", "The remaining notes are on the crystal's structure and ground state.", "The gap in r²SCAN is typically 20 to 30% too narrow, by our tests."], "caution": "Some of these results are doubtful; see the notes after them.", "structure": {"cell": {"a": 5.247, "b": 5.031, "c": 5.06}, "sites": [["Hf", "4a", 0.0325, 0.233, 0], ["O", "4a", 0.133, 0.43, 0.3602], ["O", "4a", 0.2321, 0.9611, 0.7499]], "relaxed_in": "r²SCAN", "starting_structure": "a calculated one from the Materials Project"}, "values": {"host_band_gap_eV": 6.08, "stable_charges": [0, -2], "further_charges_may_be_stable": true, "transition_levels": [{"charges": "0/-2", "above_valence_band_eV": 1.04, "below_conduction_band_eV": 5.05}]}, "ground_state": {"method": "r²SCAN", "program": "our DFT code", "energy_above_hull_meV_per_atom": 20, "magnetic_order": "none"}, "notes_on_the_results": {"notes": ["VASP then relaxed the perfect cell and six of the defect's structures in HSE06, on the same lattice. The perfect cell's atoms moved by up to 0.01 Å, which gained 0.02 eV, and the defect's structures were given the same moves beforehand. The valence-band top is the perfect cell's highest level, moved by r²SCAN's step from its k-point to the true top, and the gap of 6.1 eV is HSE06's by our DFT code. These values leave out spin–orbit coupling, which narrows the ground state's gap by 0.05 eV.", "A charge of +2 isn't counted, since its last carriers may belong to the host, and stay near the defect only in so small a cell. But it may be a real state of the defect.", "With r²SCAN, VASP also relaxed the states that are stable or nearly so in a larger supercell, of 192 atoms whose images lie 14.3 Å apart, and corrected them likewise. That changed their energies by +0.02 eV at +2, −0.04 eV at 0, −0.04 eV at −1 and −0.03 eV at −2. HSE06 wasn't run in that cell, and its energies at those charges are given the same changes.", "As the Fermi level rises through the gap, the defect's charge seems to go from +2 to 0, then −2. (+2/0) isn't settled: at a charge of +1, its electron might trap itself in so polar a crystal, and no distortion that would trap it was calculated. Whatever that state's energy, the charges +2 and 0 cross 0.07 eV above the valence-band top and 6.01 eV below the conduction-band bottom. The charge of 0 may not be stable at all, since the state at a charge of +1 may lie lower. (0/−2) lies 1.04 eV above the valence-band top and 5.05 eV below the conduction-band bottom. It takes more than one electron at once, but there the charge −1 lies 0.09 eV higher, so near that a negative U isn't shown.", "Counting from the valence-band top, the study from r²SCAN's energies, in the same gap, has (0/−1) unsettled at 0.61 eV; (−1/−2) at 1.17 eV. That study's energy at a charge of −1 isn't plain r²SCAN's, whose self-interaction tends to spread a carrier. The trapped hole's energy is taken from its orbital, as calculated in the same structure without that carrier.", "At a charge of −2, it has 7 O at 2.15 to 2.48 Å, where Hf had 7 O at 2.03 to 2.25 Å. At a charge of 0, it has 7 O at 2.09 to 2.52 Å, where Hf had 7 O at 2.03 to 2.25 Å, and lies 0.3 Å off the site, and one O atom has moved 1.1 Å off its site, and two O have formed a bond of 1.48 Å. At a charge of +2, it has 5 O at 2.00 to 2.42 Å, where Hf had 7 O at 2.03 to 2.25 Å (of which 2 O are now 2.60 to 2.69 Å away), and lies 0.4 Å off the site, and one O atom has moved 1.3 Å off its site, and two O have formed a bond of 1.40 Å.", "The defect's own relaxation in HSE06 gained 0.22 eV at +2, 0.04 eV at 0, 0.02 eV at −1 and 0.01 eV at −2. With self-interaction taken out, the study in r²SCAN traps a hole 1.17 eV from the valence-band top, at a charge of −1. Methods can differ by half an eV or more on such a carrier, even on one structure.", "The following capture's numbers are only for information, and aren't settled, since one of its two states isn't counted as stable. At a charge of 0 the defect can capture an electron from the conduction-band bottom, which frees 4.96 eV. The atoms then move, by 7.3 amu^½ Å in mass-weighted distance, and give 4.53 eV to phonons, so the emission peaks at 0.43 eV. Of that relaxation, 0.30 eV is the correction for the cell's size, mostly for the ions' polarisation beyond it. The motion and its forces are only those within the cell. By the forces that set off that motion, the phonons' mean energy is 60 meV, and so the Huang–Rhys factor is 76. That makes the band 1.22 eV wide at half its height in the cold, and 1.35 eV at 300 K. The two states' parabolas cross 0.01 eV up, which is the classical barrier to capture without light. Any error in HSE06's gap passes into these energies. This capture is at the level (0/−1), 1.13 eV above the valence-band top and 4.96 eV below the conduction-band bottom. That isn't among the levels above, since the state at a charge of −1 misses being stable by 0.09 eV where it comes nearest. In that state, with one unpaired electron and 81% of the atoms' spin on two O, it has 7 O at 2.13 to 2.47 Å, where Hf had 7 O at 2.03 to 2.25 Å.", "At a charge of 0 at least one starting structure didn't settle, or rearranged the whole cell, and is left out.", "These further numbers aren't settled. A state at a charge of +1 isn't counted, since a carrier is held only weakly or loosely, and a distortion that wasn't calculated might trap it. If it is counted, then by HSE06's own states, at +2, +1, 0, −1 and −2, (+2/+1) lies 0.52 eV inside the valence band, and (+1/0) lies 0.66 eV above the valence-band top.", "No charge more negative than −2 was calculated, so any level at which this Cd takes electrons into its own s shell is missing. This Cd has no valence electron left to give once the defect's charge is −2, so at 0 and +2 the further holes are on the host's atoms. Only the nearest neighbours are listed, so longer bonds may be left out.", "HSE06 often makes so wide a gap too narrow, by a few tenths of an eV or, in the widest, by over 2 eV, so levels may lie further from one edge or both than is given, and one just inside the true gap may be missed.", "The functionals r²SCAN, HSE06 and DD-RSH-CAM agree that this defect can turn negative (an acceptor level), but not on its charges: in r²SCAN it is stable at a charge of 0, −1 and −2; in HSE06 and DD-RSH-CAM at 0 and −2. A level counts here however deep it is, and needn't dope the crystal. Further charges may be stable in each. The one level that can be compared is (0/−2): HSE06 and DD-RSH-CAM put it 17% and 25% of the way up their gaps, and differ by 8% of the gap. Levels that aren't settled in r²SCAN are left out of this comparison, and the functionals may differ more on those. These results aren't independent: each hybrid starts from r²SCAN's structures and spins and tries no other charge, and r²SCAN takes HSE06's band edges.", "Across a series of dopants on Hf's site in this crystal, r²SCAN, HSE06 and DD-RSH-CAM mostly agree on the trend of the levels that all three give as values. Among 10 dopants, 29 pairs of those levels have the same charges and lie at least 5% of the gap apart in some functional, and all three put 26 of these pairs in the same order. That leaves out any level that one of them doesn't settle, on which they may agree less. On whether a dopant can turn positive, negative, both or neither anywhere in the gap, they agree for 10 of the 10 whose stable charges all three give.", "The remaining notes are on the crystal's structure and ground state.", "The crystal lies 20 meV per atom above another structure of this formula, a measured one (COD 1528988) in space group P2_1/c."]}, "run_times": {"this_property": ["Our DFT code, r²SCAN single point (12 atoms, 96 k-points): 13 s on 4 vCPUs (AMD EPYC).", "Our DFT code, HSE06 single point with band energies (12 atoms, 36 k-points, bands at 10 k-points): 60 s on 16 vCPUs (AMD EPYC).", "Our DFT code, r²SCAN single point with band energies (12 atoms, 128 k-points, bands at 4 k-points): 17 s on 4 vCPUs (AMD EPYC).", "Our DFT code, r²SCAN DFPT Γ-point phonons, permittivity and Born charges with their ground state (12 atoms, 96 k-points, further k-points of its own for the field's response): 32 s on 16 vCPUs (AMD EPYC).", "pydefect, finite-size charge corrections, 55 runs: 2 to 6 s each on 4 vCPUs (AMD EPYC), summing to 2.5 min.", "Its runs, timed or not, include those on the perfect crystal, and the semilocal search for the defect's structures."]}}